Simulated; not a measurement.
{"formula": "ZnSeO4", "space_group": "Pnma", "property": "phonon spectrum", "method": {"name": "harmonic phonons by finite displacements in r²SCAN", "program": "Our DFT code for the forces and phonopy 4.13 for the interpolation, with our own scripts for the force constants and sums", "known_error": "In our tests of r²SCAN, 11 of 136 crystals with a measured structure had an imaginary mode, and in 7 crystals whose lowest mode was at 20i to 73i cm⁻¹, VASP's lay within 9 cm⁻¹ of it."}, "notes": ["The force constants are from frozen waves at 8 distinct wavevectors, on a superlattice that is at least 9 Å across.", "The LO–TO splitting is from Born charges and ε∞ found by perturbation theory in our DFT code with r²SCAN.", "The optical frequencies at Γ are without the shift of the longitudinal modes.", "The zone's boundary is listed only where a wave doubles the cell.", "The dispersion's lines are in the reciprocal axes of the conventional cell, and run from Γ up to the wave that doubles the primitive cell. A point with * is interpolated, which is least sure for the lowest branches, and can make a real mode imaginary. At ζ = 0 the longitudinal modes have their shift for that direction. On a superlattice under 10 Å across, a low mode with * can be off by half or more, as one was in our test of HfVGe.", "A negative frequency is an imaginary one.", "Wavevectors q are in the reciprocal axes of the conventional cell.", "The remaining notes are on the crystal's structure and ground state.", "The gap in r²SCAN is typically 20 to 30% too narrow, by our tests."], "caution": "Some of these results are doubtful; see the notes after them.", "values": {"has_imaginary_modes": true, "most_imaginary_frequency_cm-1": -12, "most_imaginary_at": "Γ", "highest_frequency_cm-1": 947, "optical_frequencies_at_gamma_cm-1": [-12, -3, 55, 90, 98, 99, 118, 118, 120, 130, 133, 135, 144, 149, 152, 160, 163, 168, 184, 192, 197, 203, 209, 214, 215, 220, 226, 259, 263, 269, 309, 311, 322, 329, 350, 351, 353, 384, 384, 388, 390, 399, 400, 402, 402, 402, 405, 418, 441, 480, 488, 506, 521, 762, 777, 783, 792, 808, 820, 831, 842, 871, 883, 891, 896, 903, 903, 916, 917], "highest_longitudinal_frequency_at_gamma_cm-1": 947, "frequencies_at_zone_boundary_cm-1": {"q = (1/2, 0, 0)": [-7, -7, 41, 41, 54, 54, 105, 105, 124, 124, 129, 129, 129, 129, 136, 136, 145, 145, 154, 154, 179, 179, 183, 183, 202, 202, 227, 227, 227, 227, 273, 273, 289, 289, 319, 319, 336, 336, 353, 353, 383, 383, 394, 394, 401, 401, 401, 401, 405, 405, 439, 439, 484, 484, 514, 514, 774, 774, 801, 801, 824, 824, 843, 843, 878, 878, 898, 898, 912, 912, 916, 916], "q = (0, 0, 1/2)": [13, 13, 85, 85, 87, 87, 112, 112, 116, 116, 124, 124, 128, 128, 147, 147, 160, 160, 162, 162, 168, 168, 187, 187, 197, 197, 200, 200, 217, 217, 250, 250, 266, 266, 311, 311, 339, 339, 358, 358, 387, 387, 389, 389, 395, 395, 410, 410, 421, 421, 437, 437, 496, 496, 511, 511, 776, 776, 782, 782, 830, 830, 840, 840, 889, 889, 898, 898, 906, 906, 933, 933], "q = (1/2, 0, 1/2)": [13, 13, 66, 66, 86, 86, 109, 109, 115, 115, 119, 119, 128, 128, 148, 148, 153, 153, 158, 158, 177, 177, 192, 192, 199, 199, 211, 211, 219, 219, 255, 255, 257, 257, 314, 314, 336, 336, 362, 362, 379, 379, 388, 388, 401, 401, 410, 410, 425, 425, 434, 434, 493, 493, 513, 513, 768, 768, 785, 785, 835, 835, 838, 838, 890, 890, 898, 898, 906, 906, 932, 932], "q = (0, 1/2, 0)": [54, 54, 59, 59, 78, 78, 90, 90, 92, 92, 108, 108, 108, 108, 127, 127, 154, 154, 171, 171, 178, 178, 200, 200, 218, 218, 223, 223, 229, 229, 238, 238, 305, 305, 312, 312, 349, 349, 353, 353, 375, 375, 385, 385, 395, 395, 404, 404, 410, 410, 424, 424, 510, 510, 523, 523, 769, 769, 789, 789, 814, 814, 834, 834, 876, 876, 883, 883, 918, 918, 936, 936], "q = (0, 1/2, 1/2)": [58, 58, 73, 73, 93, 93, 95, 95, 120, 120, 124, 124, 136, 136, 147, 147, 151, 151, 154, 154, 172, 172, 193, 193, 201, 201, 208, 208, 211, 211, 223, 223, 290, 290, 298, 298, 346, 346, 353, 353, 385, 385, 388, 388, 394, 394, 412, 412, 425, 425, 430, 430, 501, 501, 509, 509, 772, 772, 782, 782, 830, 830, 841, 841, 892, 892, 896, 896, 908, 908, 928, 928], "q = (1/2, 1/2, 0)": [59, 59, 59, 59, 80, 80, 80, 80, 97, 97, 97, 97, 133, 133, 133, 133, 171, 171, 171, 171, 188, 188, 188, 188, 203, 203, 203, 203, 238, 238, 238, 238, 309, 309, 309, 309, 348, 348, 348, 348, 382, 382, 382, 382, 401, 401, 401, 401, 416, 416, 416, 416, 515, 515, 515, 515, 787, 787, 787, 787, 822, 822, 822, 822, 880, 880, 880, 880, 926, 926, 926, 926], "q = (1/2, 1/2, 1/2)": [61, 61, 61, 61, 100, 100, 100, 100, 106, 106, 106, 106, 137, 137, 137, 137, 170, 170, 170, 170, 183, 183, 183, 183, 201, 201, 201, 201, 220, 220, 220, 220, 289, 289, 289, 289, 351, 351, 351, 351, 386, 386, 386, 386, 402, 402, 402, 402, 430, 430, 430, 430, 505, 505, 505, 505, 775, 775, 775, 775, 837, 837, 837, 837, 892, 892, 892, 892, 920, 920, 920, 920]}, "dispersion_cm-1": {"(ζ, 0, 0)": {"ζ = 0": [-12, -3, 0, 0, 0, 55, 90, 99, 118, 118, 120, 130, 133, 135, 139, 144, 149, 152, 160, 163, 168, 184, 192, 197, 209, 214, 215, 220, 221, 229, 263, 269, 280, 309, 311, 322, 329, 351, 351, 353, 384, 384, 390, 398, 399, 400, 402, 402, 402, 405, 437, 441, 480, 488, 506, 521, 762, 783, 792, 808, 820, 831, 842, 847, 871, 883, 896, 903, 903, 916, 917, 917], "ζ = 1/4*": [-10, -4, 24, 27, 52, 56, 77, 109, 121, 121, 124, 129, 134, 135, 137, 141, 144, 150, 161, 163, 171, 180, 184, 186, 201, 217, 221, 223, 226, 228, 266, 274, 278, 303, 313, 326, 326, 346, 352, 354, 384, 384, 391, 397, 399, 400, 402, 402, 403, 405, 438, 440, 481, 487, 509, 519, 766, 781, 795, 806, 821, 829, 842, 846, 873, 881, 897, 899, 908, 916, 916, 917], "ζ = 1/2": [-7, -7, 41, 41, 54, 54, 105, 105, 124, 124, 129, 129, 129, 129, 136, 136, 145, 145, 154, 154, 179, 179, 183, 183, 202, 202, 227, 227, 227, 227, 273, 273, 289, 289, 319, 319, 336, 336, 353, 353, 383, 383, 394, 394, 401, 401, 401, 401, 405, 405, 439, 439, 484, 484, 514, 514, 774, 774, 801, 801, 824, 824, 843, 843, 878, 878, 898, 898, 912, 912, 916, 916]}, "(0, ζ, 0)": {"ζ = 0": [-3, 0, 0, 0, 43, 55, 90, 98, 99, 118, 118, 120, 130, 133, 144, 149, 152, 160, 163, 165, 168, 184, 192, 197, 203, 209, 214, 215, 220, 226, 259, 263, 269, 309, 311, 322, 350, 351, 353, 353, 384, 384, 388, 390, 399, 401, 402, 402, 402, 405, 418, 441, 480, 506, 521, 538, 762, 777, 783, 792, 808, 820, 831, 842, 871, 883, 891, 903, 903, 916, 917, 947], "ζ = 1/4*": [31, 34, 40, 48, 53, 60, 91, 96, 105, 109, 112, 117, 117, 123, 126, 129, 149, 163, 168, 169, 184, 184, 194, 200, 208, 210, 214, 217, 223, 228, 248, 255, 287, 309, 311, 318, 350, 351, 351, 354, 379, 384, 384, 387, 392, 399, 403, 404, 404, 416, 416, 431, 494, 512, 519, 534, 764, 775, 785, 791, 809, 819, 831, 840, 872, 882, 884, 892, 908, 921, 925, 944], "ζ = 1/2": [54, 54, 59, 59, 78, 78, 90, 90, 92, 92, 108, 108, 108, 108, 127, 127, 154, 154, 171, 171, 178, 178, 200, 200, 218, 218, 223, 223, 229, 229, 238, 238, 305, 305, 312, 312, 349, 349, 353, 353, 375, 375, 385, 385, 395, 395, 404, 404, 410, 410, 424, 424, 510, 510, 523, 523, 769, 769, 789, 789, 814, 814, 834, 834, 876, 876, 883, 883, 918, 918, 936, 936]}, "(0, 0, ζ)": {"ζ = 0": [-12, -3, 0, 0, 0, 55, 90, 98, 99, 118, 120, 121, 130, 135, 144, 149, 152, 152, 160, 168, 184, 185, 192, 203, 203, 209, 214, 215, 220, 226, 259, 269, 269, 309, 311, 322, 329, 350, 351, 353, 384, 388, 390, 399, 400, 402, 402, 402, 403, 405, 418, 464, 480, 488, 506, 521, 762, 777, 792, 793, 808, 820, 842, 852, 871, 891, 896, 903, 903, 916, 917, 937], "ζ = 1/4*": [-7, 12, 42, 49, 74, 90, 97, 99, 111, 116, 118, 133, 133, 134, 141, 146, 148, 160, 163, 169, 177, 182, 185, 192, 200, 203, 206, 213, 214, 221, 257, 261, 267, 281, 315, 316, 337, 338, 347, 363, 387, 388, 391, 393, 394, 400, 401, 410, 413, 416, 422, 456, 486, 497, 502, 520, 765, 777, 784, 794, 822, 825, 840, 846, 879, 888, 896, 901, 903, 913, 924, 936], "ζ = 1/2": [13, 13, 85, 85, 87, 87, 112, 112, 116, 116, 124, 124, 128, 128, 147, 147, 160, 160, 162, 162, 168, 168, 187, 187, 197, 197, 200, 200, 217, 217, 250, 250, 266, 266, 311, 311, 339, 339, 358, 358, 387, 387, 389, 389, 395, 395, 410, 410, 421, 421, 437, 437, 496, 496, 511, 511, 776, 776, 782, 782, 830, 830, 840, 840, 889, 889, 898, 898, 906, 906, 933, 933]}}, "density_of_states": {"bin_width_cm-1": 50, "percent_of_modes": [3, 7, 14, 11, 9, 4, 6, 10, 9, 2, 4, 0, 0, 0, 0, 5, 6, 5, 6], "percent_imaginary": 0.1}, "mean_frequency_cm-1": null, "zero_point_energy_meV_per_atom": null, "vibrational_entropy_J_per_K_mol_atoms": null, "isochoric_heat_capacity_J_per_K_mol_atoms": null}, "structure": {"cell": {"a": 9.038, "b": 6.732, "c": 4.917}, "sites": [["Zn", "4a", 0, 0, 0], ["Se", "4c", 0.1803, 0.25, 0.4703], ["O", "4c", 0.1233, 0.25, 0.7899], ["O", "4c", 0.3646, 0.25, 0.4358], ["O", "8d", 0.1246, 0.045, 0.3241]], "relaxed_in": "r²SCAN", "starting_structure": "a calculated one from the Materials Project"}, "ground_state": {"method": "r²SCAN", "program": "our DFT code", "energy_above_hull_meV_per_atom": 0, "magnetic_order": "none"}, "notes_on_the_results": {"notes": ["There are imaginary modes at 2 of the 8 wavevectors that were calculated. The lowest calculated mode is 12i cm⁻¹ at Γ. It has 93% of its kinetic energy on Zn. Zn moves furthest. So the crystal would probably distort at 0 K, unless zero-point motion prevents it. Heat can make such a structure stable, which harmonic phonons can't show.", "The sums over the modes don't count as values, since they need every mode to be real. With every imaginary mode taken as a real one of the same size, the sums over the zone give a mean frequency of 386 cm⁻¹, a zero-point energy of 71.9 meV per atom, and at 298 K an entropy of 21.3 and a heat capacity of 18.3 J/(K·mol of atoms). The lowest gap in the spectrum runs from 364 to 375 cm⁻¹."]}, "run_times": {"this_property": ["Our DFT code, r²SCAN single point (24 atoms, 64 k-points): 16 s on 4 vCPUs (AMD EPYC).", "Our DFT code, r²SCAN single point, 96 runs: from 8 s (24 atoms, 64 k-points) to 43 s (48 atoms, 32 k-points) on 16 vCPUs, summing to 34 min.", "Our DFT code, r²SCAN DFPT permittivity and Born charges with their ground state (24 atoms, 36 k-points, further k-points of its own for the field's response): 25 s on 16 vCPUs (AMD EPYC).", "phonopy, phonon spectrum and thermal properties from given force constants (24 atoms): 10 s on 4 vCPUs (Intel Xeon).", "phonopy, phonon density of states from given force constants (24 atoms): 2 s on 4 vCPUs (Intel Xeon).", "phonopy, phonon dispersion from given force constants (24 atoms): 2 s on 4 vCPUs (Intel Xeon).", "Together these used 9.1 vCPU-hours."]}}